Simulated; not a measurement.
{"series": "Core levels of the products of the adsorption of Sn(NMe2)4 on the close-packed faces of bare metals", "what_changes": "the metal", "about": "These values are gathered from the members' own records, and the series may have further members that aren't given here. A pair of members is compared in the methods that have both. The methods disagree on it if two put it in opposite orders, each by more than any stated margin, and it's otherwise too close to tell if one is within that margin. Signs are counted likewise. A percentage is null where the mean size is within the margin. Agreement between methods doesn't show that they're right.", "quantities": [{"quantity": "Sn 3d5/2 binding energy from the Fermi level, in eV", "methods_and_checks": ["Plane-wave PAW DFT in VASP 6.6.1, as the difference of total energies with and without a core hole, corrected on a surface for the hole's periodic images. Each functional takes the same structure, which r²SCAN+rVV10 in our DFT code relaxed, mostly from a learned potential's proposal. Each element's binding energies are tied to one measured line, so the functionals' agreement on their size shows little, and it's their changes between members that test them. The runs have a frozen core, and on our test molecules r²SCAN's 2p shifts of Al, Si, P and S were on average 6 to 7% larger than all-electron PySCF's, by up to 0.6 eV, and some metals' were off by as large a share or more. A small shift whose initial- and final-state parts nearly cancel can be off by a larger one. A member with unlike atoms of an element gives the sort that its note names. Unless the quantity names an element, that atom can be of another element from one member to the next, as the one that binds comes first. Outside metals each face has its own zero, its vacuum level, so a change of binding energy between faces includes that of their potentials, and spectra wouldn't show it as it stands. Members can differ in their site and coverage, and their own records have the known errors."], "members": [{"member": "bare Al(111)", "note": "3d5/2 of Sn in C6H18N3Sn, bonded to 3 N, and to 2 Al of the surface; its sort is unchecked against measurements", "r²SCAN": 485.0, "RPBE": 484.97, "PBEsol": 484.95}, {"member": "bare Cu(111)", "note": "3d5/2 of Sn in C6H18N3Sn, bonded to 3 N, and to 3 Cu of the surface; its sort is unchecked against measurements", "r²SCAN": 485.43, "RPBE": 485.39, "PBEsol": 485.32}, {"member": "bare Mo(110)", "note": "3d5/2 of Sn in C4H12N2Sn, bonded to 2 N, and to 4 Mo of the surface; its sort is unchecked against measurements", "r²SCAN": 485.16, "RPBE": 485.14, "PBEsol": 485.12}, {"member": "bare Ru(0001)", "note": "3d5/2 of Sn in C6H18N3Sn, bonded to 3 N, and to Ru of the surface; its sort is unchecked against measurements", "r²SCAN": 485.63, "RPBE": 485.56, "PBEsol": 485.49}, {"member": "bare Rh(111)", "note": "3d5/2 of Sn in C6H18N3Sn, bonded to 3 N, and to Rh of the surface; its sort is unchecked against measurements", "r²SCAN": 485.64, "RPBE": 485.56, "PBEsol": 485.51}, {"member": "bare W(110)", "note": "3d5/2 of Sn in C4H12N2Sn, bonded to 2 N, and to 4 W of the surface; its sort is unchecked against measurements", "r²SCAN": 485.21, "RPBE": 485.19, "PBEsol": 485.16}, {"member": "bare Ir(111)", "note": "3d5/2 of Sn in C6H18N3Sn, bonded to 3 N, and to Ir of the surface; its sort is unchecked against measurements", "r²SCAN": 485.76, "RPBE": 485.69, "PBEsol": 485.63}], "agreement": {"margin": 0.1, "all methods": {"on_each_member's_sign": {"agree": 7, "disagree": 0}, "on_each_pair's_order": {"agree": 19, "disagree": 0, "too_close_to_tell": 2}}, "RPBE against r²SCAN": {"on_each_member's_sign": {"agree": 7, "disagree": 0}, "on_each_pair's_order": {"agree": 19, "disagree": 0, "too_close_to_tell": 2}, "mean_difference": -0.0471, "mean_absolute_difference_as_percent_of_the_mean_size": 0.0, "mean_absolute_difference_in_changes_between_members_as_percent_of_their_mean_size": 8.7}, "PBEsol against r²SCAN": {"on_each_member's_sign": {"agree": 7, "disagree": 0}, "on_each_pair's_order": {"agree": 19, "disagree": 0, "too_close_to_tell": 2}, "mean_difference": -0.0929, "mean_absolute_difference_as_percent_of_the_mean_size": 0.0, "mean_absolute_difference_in_changes_between_members_as_percent_of_their_mean_size": 14.8}}}, {"quantity": "shift from free Sn(NMe2)4's Sn bonded to 4 N, in eV", "methods_and_checks": ["Plane-wave PAW DFT in VASP 6.6.1, as the difference of total energies with and without a core hole, corrected on a surface for the hole's periodic images. Each functional takes the same structure, which r²SCAN+rVV10 in our DFT code relaxed, mostly from a learned potential's proposal. Each element's binding energies are tied to one measured line, so the functionals' agreement on their size shows little, and it's their changes between members that test them. The runs have a frozen core, and on our test molecules r²SCAN's 2p shifts of Al, Si, P and S were on average 6 to 7% larger than all-electron PySCF's, by up to 0.6 eV, and some metals' were off by as large a share or more. A small shift whose initial- and final-state parts nearly cancel can be off by a larger one. A member with unlike atoms of an element gives the sort that its note names. Unless the quantity names an element, that atom can be of another element from one member to the next, as the one that binds comes first. Outside metals each face has its own zero, its vacuum level, so a change of binding energy between faces includes that of their potentials, and spectra wouldn't show it as it stands. Members can differ in their site and coverage, and their own records have the known errors."], "members": [{"member": "bare Al(111)", "note": "3d5/2 of Sn in C6H18N3Sn, bonded to 3 N, and to 2 Al of the surface; counted from free Sn(NMe2)4's Sn bonded to 4 N; its sort is unchecked against measurements", "r²SCAN": -2.4, "RPBE": -2.38, "PBEsol": -2.28}, {"member": "bare Cu(111)", "note": "3d5/2 of Sn in C6H18N3Sn, bonded to 3 N, and to 3 Cu of the surface; counted from free Sn(NMe2)4's Sn bonded to 4 N; its sort is unchecked against measurements", "r²SCAN": -1.2, "RPBE": -1.33, "PBEsol": -1.09}, {"member": "bare Mo(110)", "note": "3d5/2 of Sn in C4H12N2Sn, bonded to 2 N, and to 4 Mo of the surface; counted from free Sn(NMe2)4's Sn bonded to 4 N; its sort is unchecked against measurements", "r²SCAN": -1.69, "RPBE": -1.73, "PBEsol": -1.47}, {"member": "bare Ru(0001)", "note": "3d5/2 of Sn in C6H18N3Sn, bonded to 3 N, and to Ru of the surface; counted from free Sn(NMe2)4's Sn bonded to 4 N; its sort is unchecked against measurements", "r²SCAN": -0.8, "RPBE": -0.9, "PBEsol": -0.66}, {"member": "bare Rh(111)", "note": "3d5/2 of Sn in C6H18N3Sn, bonded to 3 N, and to Rh of the surface; counted from free Sn(NMe2)4's Sn bonded to 4 N; its sort is unchecked against measurements", "r²SCAN": -0.7, "RPBE": -0.79, "PBEsol": -0.54}, {"member": "bare W(110)", "note": "3d5/2 of Sn in C4H12N2Sn, bonded to 2 N, and to 4 W of the surface; counted from free Sn(NMe2)4's Sn bonded to 4 N; its sort is unchecked against measurements", "r²SCAN": -1.35, "RPBE": -1.45, "PBEsol": -1.25}, {"member": "bare Ir(111)", "note": "3d5/2 of Sn in C6H18N3Sn, bonded to 3 N, and to Ir of the surface; counted from free Sn(NMe2)4's Sn bonded to 4 N; its sort is unchecked against measurements", "r²SCAN": -0.15, "RPBE": -0.28, "PBEsol": -0.05}], "agreement": {"margin": 0.1, "all methods": {"on_each_member's_sign": {"agree": 6, "disagree": 0, "too_close_to_tell": 1}, "on_each_pair's_order": {"agree": 20, "disagree": 0, "too_close_to_tell": 1}}, "RPBE against r²SCAN": {"on_each_member's_sign": {"agree": 7, "disagree": 0}, "on_each_pair's_order": {"agree": 20, "disagree": 0, "too_close_to_tell": 1}, "mean_difference": -0.0814, "mean_absolute_difference_as_percent_of_the_mean_size": 7.4, "mean_absolute_difference_in_changes_between_members_as_percent_of_their_mean_size": 6.9}, "PBEsol against r²SCAN": {"on_each_member's_sign": {"agree": 6, "disagree": 0, "too_close_to_tell": 1}, "on_each_pair's_order": {"agree": 20, "disagree": 0, "too_close_to_tell": 1}, "mean_difference": 0.136, "mean_absolute_difference_as_percent_of_the_mean_size": 11.5, "mean_absolute_difference_in_changes_between_members_as_percent_of_their_mean_size": 5.5}}}, {"quantity": "N 1s binding energy from the Fermi level, in eV", "methods_and_checks": ["Plane-wave PAW DFT in VASP 6.6.1, as the difference of total energies with and without a core hole, corrected on a surface for the hole's periodic images. Each functional takes the same structure, which r²SCAN+rVV10 in our DFT code relaxed, mostly from a learned potential's proposal. Each element's binding energies are tied to one measured line, so the functionals' agreement on their size shows little, and it's their changes between members that test them. The runs have a frozen core, and on our test molecules r²SCAN's 2p shifts of Al, Si, P and S were on average 6 to 7% larger than all-electron PySCF's, by up to 0.6 eV, and some metals' were off by as large a share or more. A small shift whose initial- and final-state parts nearly cancel can be off by a larger one. A member with unlike atoms of an element gives the sort that its note names. Unless the quantity names an element, that atom can be of another element from one member to the next, as the one that binds comes first. Outside metals each face has its own zero, its vacuum level, so a change of binding energy between faces includes that of their potentials, and spectra wouldn't show it as it stands. Members can differ in their site and coverage, and their own records have the known errors."], "members": [{"member": "bare Al(111)", "note": "1s of N in C6H18N3Sn, bonded to 2 C and Sn, and to Al of the surface; its sort is unchecked against measurements", "r²SCAN": 398.07, "RPBE": 398.1, "PBEsol": 398.26}, {"member": "bare Cu(111)", "note": "1s of N in C2H6N, bonded to 2 C, and to 2 Cu of the surface; its sort is unchecked against measurements", "r²SCAN": 397.61, "RPBE": 397.7, "PBEsol": 397.85}, {"member": "bare Mo(110)", "note": "1s of N in C2H6N, bonded to 2 C, and to 2 Mo of the surface; its sort is unchecked against measurements", "r²SCAN": 398.39, "RPBE": 398.45, "PBEsol": 398.61}, {"member": "bare Ru(0001)", "note": "1s of N in C2H6N, bonded to 2 C, and to 2 Ru of the surface; its sort is unchecked against measurements", "r²SCAN": 398.42, "RPBE": 398.48, "PBEsol": 398.66}, {"member": "bare Rh(111)", "note": "1s of N in C2H6N, bonded to 2 C, and to 2 Rh of the surface; its sort is unchecked against measurements", "r²SCAN": 398.43, "RPBE": 398.49, "PBEsol": 398.67}, {"member": "bare W(110)", "note": "1s of N in C2H6N, bonded to 2 C, and to 2 W of the surface; its sort is unchecked against measurements", "r²SCAN": 398.54, "RPBE": 398.63, "PBEsol": 398.77}, {"member": "bare Ir(111)", "note": "1s of N in C2H6N, bonded to 2 C, and to Ir of the surface; its sort is unchecked against measurements", "r²SCAN": 397.43, "RPBE": 397.52, "PBEsol": 397.71}], "agreement": {"margin": 0.1, "all methods": {"on_each_member's_sign": {"agree": 7, "disagree": 0}, "on_each_pair's_order": {"agree": 17, "disagree": 0, "too_close_to_tell": 4}}, "RPBE against r²SCAN": {"on_each_member's_sign": {"agree": 7, "disagree": 0}, "on_each_pair's_order": {"agree": 18, "disagree": 0, "too_close_to_tell": 3}, "mean_difference": 0.0686, "mean_absolute_difference_as_percent_of_the_mean_size": 0.0, "mean_absolute_difference_in_changes_between_members_as_percent_of_their_mean_size": 5.1}, "PBEsol against r²SCAN": {"on_each_member's_sign": {"agree": 7, "disagree": 0}, "on_each_pair's_order": {"agree": 17, "disagree": 0, "too_close_to_tell": 4}, "mean_difference": 0.234, "mean_absolute_difference_as_percent_of_the_mean_size": 0.1, "mean_absolute_difference_in_changes_between_members_as_percent_of_their_mean_size": 6.0}}}, {"quantity": "shift from free Sn(NMe2)4's N bonded to 2 C and Sn, in eV", "methods_and_checks": ["Plane-wave PAW DFT in VASP 6.6.1, as the difference of total energies with and without a core hole, corrected on a surface for the hole's periodic images. Each functional takes the same structure, which r²SCAN+rVV10 in our DFT code relaxed, mostly from a learned potential's proposal. Each element's binding energies are tied to one measured line, so the functionals' agreement on their size shows little, and it's their changes between members that test them. The runs have a frozen core, and on our test molecules r²SCAN's 2p shifts of Al, Si, P and S were on average 6 to 7% larger than all-electron PySCF's, by up to 0.6 eV, and some metals' were off by as large a share or more. A small shift whose initial- and final-state parts nearly cancel can be off by a larger one. A member with unlike atoms of an element gives the sort that its note names. Unless the quantity names an element, that atom can be of another element from one member to the next, as the one that binds comes first. Outside metals each face has its own zero, its vacuum level, so a change of binding energy between faces includes that of their potentials, and spectra wouldn't show it as it stands. Members can differ in their site and coverage, and their own records have the known errors."], "members": [{"member": "bare Al(111)", "note": "1s of N in C6H18N3Sn, bonded to 2 C and Sn, and to Al of the surface; counted from free Sn(NMe2)4's N bonded to 2 C and Sn; its sort is unchecked against measurements", "r²SCAN": -1.24, "RPBE": -1.26, "PBEsol": -1.19}, {"member": "bare Cu(111)", "note": "1s of N in C2H6N, bonded to 2 C, and to 2 Cu of the surface; counted from free Sn(NMe2)4's N bonded to 2 C and Sn; its sort is unchecked against measurements", "r²SCAN": -0.92, "RPBE": -1.01, "PBEsol": -0.77}, {"member": "bare Mo(110)", "note": "1s of N in C2H6N, bonded to 2 C, and to 2 Mo of the surface; counted from free Sn(NMe2)4's N bonded to 2 C and Sn; its sort is unchecked against measurements", "r²SCAN": -0.35, "RPBE": -0.42, "PBEsol": -0.2}, {"member": "bare Ru(0001)", "note": "1s of N in C2H6N, bonded to 2 C, and to 2 Ru of the surface; counted from free Sn(NMe2)4's N bonded to 2 C and Sn; its sort is unchecked against measurements", "r²SCAN": 0.09, "RPBE": 0.03, "PBEsol": 0.29}, {"member": "bare Rh(111)", "note": "1s of N in C2H6N, bonded to 2 C, and to 2 Rh of the surface; counted from free Sn(NMe2)4's N bonded to 2 C and Sn; its sort is unchecked against measurements", "r²SCAN": 0.19, "RPBE": 0.14, "PBEsol": 0.41}, {"member": "bare W(110)", "note": "1s of N in C2H6N, bonded to 2 C, and to 2 W of the surface; counted from free Sn(NMe2)4's N bonded to 2 C and Sn; its sort is unchecked against measurements", "r²SCAN": 0.08, "RPBE": -0.01, "PBEsol": 0.14}, {"member": "bare Ir(111)", "note": "1s of N in C2H6N, bonded to 2 C, and to Ir of the surface; counted from free Sn(NMe2)4's N bonded to 2 C and Sn; its sort is unchecked against measurements", "r²SCAN": -0.39, "RPBE": -0.45, "PBEsol": -0.19}], "agreement": {"margin": 0.1, "all methods": {"on_each_member's_sign": {"agree": 5, "disagree": 0, "too_close_to_tell": 2}, "on_each_pair's_order": {"agree": 18, "disagree": 0, "too_close_to_tell": 3}}, "RPBE against r²SCAN": {"on_each_member's_sign": {"agree": 5, "disagree": 0, "too_close_to_tell": 2}, "on_each_pair's_order": {"agree": 18, "disagree": 0, "too_close_to_tell": 3}, "mean_difference": -0.0629, "mean_absolute_difference_as_percent_of_the_mean_size": 13.5, "mean_absolute_difference_in_changes_between_members_as_percent_of_their_mean_size": 4.4}, "PBEsol against r²SCAN": {"on_each_member's_sign": {"agree": 5, "disagree": 0, "too_close_to_tell": 2}, "on_each_pair's_order": {"agree": 18, "disagree": 0, "too_close_to_tell": 3}, "mean_difference": 0.147, "mean_absolute_difference_as_percent_of_the_mean_size": 31.6, "mean_absolute_difference_in_changes_between_members_as_percent_of_their_mean_size": 12.4}}}, {"quantity": "C 1s binding energy from the Fermi level, in eV", "methods_and_checks": ["Plane-wave PAW DFT in VASP 6.6.1, as the difference of total energies with and without a core hole, corrected on a surface for the hole's periodic images. Each functional takes the same structure, which r²SCAN+rVV10 in our DFT code relaxed, mostly from a learned potential's proposal. Each element's binding energies are tied to one measured line, so the functionals' agreement on their size shows little, and it's their changes between members that test them. The runs have a frozen core, and on our test molecules r²SCAN's 2p shifts of Al, Si, P and S were on average 6 to 7% larger than all-electron PySCF's, by up to 0.6 eV, and some metals' were off by as large a share or more. A small shift whose initial- and final-state parts nearly cancel can be off by a larger one. A member with unlike atoms of an element gives the sort that its note names. Unless the quantity names an element, that atom can be of another element from one member to the next, as the one that binds comes first. Outside metals each face has its own zero, its vacuum level, so a change of binding energy between faces includes that of their potentials, and spectra wouldn't show it as it stands. Members can differ in their site and coverage, and their own records have the known errors."], "members": [{"member": "bare Al(111)", "note": "1s of C in C6H18N3Sn, bonded to 3 H and N; its sort is unchecked against measurements", "r²SCAN": 285.43, "RPBE": 285.42, "PBEsol": 285.4}, {"member": "bare Cu(111)", "note": "1s of C in C2H6N, bonded to 3 H and N; its sort is unchecked against measurements", "r²SCAN": 284.95, "RPBE": 284.96, "PBEsol": 284.92}, {"member": "bare Mo(110)", "note": "1s of C in C2H6N, bonded to 3 H and N; its sort is unchecked against measurements", "r²SCAN": 285.44, "RPBE": 285.39, "PBEsol": 285.36}, {"member": "bare Ru(0001)", "note": "1s of C in C2H6N, bonded to 3 H and N; its sort is unchecked against measurements", "r²SCAN": 285.22, "RPBE": 285.18, "PBEsol": 285.14}, {"member": "bare Rh(111)", "note": "1s of C in C2H6N, bonded to 3 H and N; its sort is unchecked against measurements", "r²SCAN": 285.25, "RPBE": 285.21, "PBEsol": 285.17}, {"member": "bare W(110)", "note": "1s of C in C2H6N, bonded to 3 H and N; its sort is unchecked against measurements", "r²SCAN": 285.4, "RPBE": 285.36, "PBEsol": 285.33}, {"member": "bare Ir(111)", "note": "1s of C in C2H6N, bonded to 3 H and N; its sort is unchecked against measurements", "r²SCAN": 284.98, "RPBE": 285.0, "PBEsol": 284.98}], "agreement": {"margin": 0.1, "all methods": {"on_each_member's_sign": {"agree": 7, "disagree": 0}, "on_each_pair's_order": {"agree": 16, "disagree": 0, "too_close_to_tell": 5}}, "RPBE against r²SCAN": {"on_each_member's_sign": {"agree": 7, "disagree": 0}, "on_each_pair's_order": {"agree": 16, "disagree": 0, "too_close_to_tell": 5}, "mean_difference": -0.0214, "mean_absolute_difference_as_percent_of_the_mean_size": 0.0, "mean_absolute_difference_in_changes_between_members_as_percent_of_their_mean_size": 13.3}, "PBEsol against r²SCAN": {"on_each_member's_sign": {"agree": 7, "disagree": 0}, "on_each_pair's_order": {"agree": 16, "disagree": 0, "too_close_to_tell": 5}, "mean_difference": -0.0529, "mean_absolute_difference_as_percent_of_the_mean_size": 0.0, "mean_absolute_difference_in_changes_between_members_as_percent_of_their_mean_size": 15.3}}}, {"quantity": "shift from free Sn(NMe2)4's C bonded to 3 H and N, in eV", "methods_and_checks": ["Plane-wave PAW DFT in VASP 6.6.1, as the difference of total energies with and without a core hole, corrected on a surface for the hole's periodic images. Each functional takes the same structure, which r²SCAN+rVV10 in our DFT code relaxed, mostly from a learned potential's proposal. Each element's binding energies are tied to one measured line, so the functionals' agreement on their size shows little, and it's their changes between members that test them. The runs have a frozen core, and on our test molecules r²SCAN's 2p shifts of Al, Si, P and S were on average 6 to 7% larger than all-electron PySCF's, by up to 0.6 eV, and some metals' were off by as large a share or more. A small shift whose initial- and final-state parts nearly cancel can be off by a larger one. A member with unlike atoms of an element gives the sort that its note names. Unless the quantity names an element, that atom can be of another element from one member to the next, as the one that binds comes first. Outside metals each face has its own zero, its vacuum level, so a change of binding energy between faces includes that of their potentials, and spectra wouldn't show it as it stands. Members can differ in their site and coverage, and their own records have the known errors."], "members": [{"member": "bare Al(111)", "note": "1s of C in C6H18N3Sn, bonded to 3 H and N; counted from free Sn(NMe2)4's C bonded to 3 H and N; its sort is unchecked against measurements", "r²SCAN": -1.46, "RPBE": -1.5, "PBEsol": -1.44}, {"member": "bare Cu(111)", "note": "1s of C in C2H6N, bonded to 3 H and N; counted from free Sn(NMe2)4's C bonded to 3 H and N; its sort is unchecked against measurements", "r²SCAN": -1.16, "RPBE": -1.31, "PBEsol": -1.1}, {"member": "bare Mo(110)", "note": "1s of C in C2H6N, bonded to 3 H and N; counted from free Sn(NMe2)4's C bonded to 3 H and N; its sort is unchecked against measurements", "r²SCAN": -0.89, "RPBE": -1.05, "PBEsol": -0.85}, {"member": "bare Ru(0001)", "note": "1s of C in C2H6N, bonded to 3 H and N; counted from free Sn(NMe2)4's C bonded to 3 H and N; its sort is unchecked against measurements", "r²SCAN": -0.7, "RPBE": -0.84, "PBEsol": -0.63}, {"member": "bare Rh(111)", "note": "1s of C in C2H6N, bonded to 3 H and N; counted from free Sn(NMe2)4's C bonded to 3 H and N; its sort is unchecked against measurements", "r²SCAN": -0.58, "RPBE": -0.71, "PBEsol": -0.48}, {"member": "bare W(110)", "note": "1s of C in C2H6N, bonded to 3 H and N; counted from free Sn(NMe2)4's C bonded to 3 H and N; its sort is unchecked against measurements", "r²SCAN": -0.65, "RPBE": -0.84, "PBEsol": -0.7}, {"member": "bare Ir(111)", "note": "1s of C in C2H6N, bonded to 3 H and N; counted from free Sn(NMe2)4's C bonded to 3 H and N; its sort is unchecked against measurements", "r²SCAN": -0.42, "RPBE": -0.54, "PBEsol": -0.32}], "agreement": {"margin": 0.1, "all methods": {"on_each_member's_sign": {"agree": 7, "disagree": 0}, "on_each_pair's_order": {"agree": 19, "disagree": 0, "too_close_to_tell": 2}}, "RPBE against r²SCAN": {"on_each_member's_sign": {"agree": 7, "disagree": 0}, "on_each_pair's_order": {"agree": 19, "disagree": 0, "too_close_to_tell": 2}, "mean_difference": -0.133, "mean_absolute_difference_as_percent_of_the_mean_size": 15.9, "mean_absolute_difference_in_changes_between_members_as_percent_of_their_mean_size": 12.2}, "PBEsol against r²SCAN": {"on_each_member's_sign": {"agree": 7, "disagree": 0}, "on_each_pair's_order": {"agree": 19, "disagree": 0, "too_close_to_tell": 2}, "mean_difference": 0.0486, "mean_absolute_difference_as_percent_of_the_mean_size": 7.5, "mean_absolute_difference_in_changes_between_members_as_percent_of_their_mean_size": 14.2}}}, {"quantity": "shift from the substrate's own line, of a surface atom that the species has changed, in eV", "methods_and_checks": ["Plane-wave PAW DFT in VASP 6.6.1, as the difference of total energies with and without a core hole, corrected on a surface for the hole's periodic images. Each functional takes the same structure, which r²SCAN+rVV10 in our DFT code relaxed, mostly from a learned potential's proposal. Each element's binding energies are tied to one measured line, so the functionals' agreement on their size shows little, and it's their changes between members that test them. The runs have a frozen core, and on our test molecules r²SCAN's 2p shifts of Al, Si, P and S were on average 6 to 7% larger than all-electron PySCF's, by up to 0.6 eV, and some metals' were off by as large a share or more. A small shift whose initial- and final-state parts nearly cancel can be off by a larger one. A member with unlike atoms of an element gives the sort that its note names. Unless the quantity names an element, that atom can be of another element from one member to the next, as the one that binds comes first. Outside metals each face has its own zero, its vacuum level, so a change of binding energy between faces includes that of their potentials, and spectra wouldn't show it as it stands. Members can differ in their site and coverage, and their own records have the known errors."], "members": [{"member": "bare Al(111)", "note": "2p3/2 of surface Al bonded to 6 Al, and to N of the species; its sort is unchecked against measurements", "r²SCAN": 0.18, "RPBE": 0.22, "PBEsol": 0.21}, {"member": "bare Cu(111)", "note": "2p3/2 of surface Cu bonded to 9 Cu, and to N of the species; its sort is unchecked against measurements", "r²SCAN": -0.34, "RPBE": -0.33, "PBEsol": -0.33}, {"member": "bare Mo(110)", "note": "3d5/2 of surface Mo bonded to 10 Mo, and to N of the species; its sort is unchecked against measurements", "r²SCAN": -0.16, "RPBE": -0.18, "PBEsol": -0.17}, {"member": "bare Ru(0001)", "note": "3d5/2 of surface Ru bonded to 9 Ru, and to N of the species; its sort is unchecked against measurements", "r²SCAN": -0.2, "RPBE": -0.2, "PBEsol": -0.17}, {"member": "bare Rh(111)", "note": "3d5/2 of surface Rh bonded to 9 Rh, and to N of the species; its sort is unchecked against measurements", "r²SCAN": -0.13, "RPBE": -0.16, "PBEsol": -0.15}, {"member": "bare W(110)", "note": "4f7/2 of surface W bonded to 10 W, and to N of the species; its sort is unchecked against measurements", "r²SCAN": -0.19, "RPBE": -0.19, "PBEsol": -0.18}, {"member": "bare Ir(111)", "note": "4f7/2 of surface Ir bonded to 9 Ir, and to N of the species; its sort is unchecked against measurements", "r²SCAN": -0.14, "RPBE": -0.15, "PBEsol": -0.14}], "agreement": {"margin": 0.1, "all methods": {"on_each_member's_sign": {"agree": 7, "disagree": 0}, "on_each_pair's_order": {"agree": 11, "disagree": 0, "too_close_to_tell": 10}}, "RPBE against r²SCAN": {"on_each_member's_sign": {"agree": 7, "disagree": 0}, "on_each_pair's_order": {"agree": 11, "disagree": 0, "too_close_to_tell": 10}, "mean_difference": -0.00143, "mean_absolute_difference_as_percent_of_the_mean_size": 8.2, "mean_absolute_difference_in_changes_between_members_as_percent_of_their_mean_size": 16.0}, "PBEsol against r²SCAN": {"on_each_member's_sign": {"agree": 7, "disagree": 0}, "on_each_pair's_order": {"agree": 11, "disagree": 0, "too_close_to_tell": 10}, "mean_difference": 0.00714, "mean_absolute_difference_as_percent_of_the_mean_size": 8.2, "mean_absolute_difference_in_changes_between_members_as_percent_of_their_mean_size": 13.7}}}]}